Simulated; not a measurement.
{"material": "amorphous SiO₂/largely crystalline HfO₂ with an oxide layer of 75% Pr and 25% P", "family": "dipole layers between amorphous silica and largely crystalline hafnia", "design": {"dopant": "Pr", "codopant": "P", "share": 25}, "added_cations_1e14_per_cm2": {"P": 1.81, "Pr": 5.44}, "method": "Learned potentials made this structure. NEP89 quenched the two films, and PET-MAD relaxed them, and then, with every mass set to 25 u, melted the middle of the stack at 5000 K, held it at 3200 K for 4.5 ps, cooled it to 1400 K in 9 ps and then to 100 K, and relaxed it. r²SCAN in our DFT code at 500 eV (PAW, Γ point, dipole correction) then relaxed it for up to 12 steps, towards 0.12 eV/Å. Atoms tagged 0 stayed where the potentials put them, and those tagged 2 moved as one body. The undoped stacks' and crystalline oxides' values were calculated beforehand in our DFT code, with the same PAW files. A threshold shift is the vacuum step of a blank, which is the same stack with a layer of HfO₂, less this stack's. The learned potential is poor for open 4f shells, so it melted La in place of Pr, and only the DFT relaxation tells the two apart. There Pr is trivalent, with its 4f electrons held in the core, so their levels are left out of the gap. In trials with P alone, no chain of bonds joined the silica to the hafnia in 3 of 16 cells. The shift of such a cell is that of two separate faces with the oxide between them, and not of a bonded gate stack.", "check_against_measurements": "This method missed its check: for six elements, differences between mean shifts were 0.32 V off, where 0.25 was allowed and predicting no change gives 0.44. That supports a large change's direction, and not its size. The other quantities are unchecked. No measured shift was compared for P. No measured shift was compared for Pr.", "limits": "There is no silicon channel, gate metal or fixed charge, and the layer was put at the interface by hand. The potentials have no explicit long-range electrostatics. PET-MAD's energies favour large dipoles more than r²SCAN's do, so it probably exaggerates differences between layers. The slab's free faces can set its gap. The melt's height is fixed by an assumed volume for each oxide, which the added thickness mostly repeats.", "note": "This is one small glass. Its step scatters from glass to glass by 0.6 to 1.2 V, depending on the layer, so only the mean of many is a prediction. A state's shares are as our DFT code divides it among the atoms, and another division would give other shares.", "caution": "Some of these results are doubtful; see the notes after them.", "zero_of_the_shifts": "The blank only adds HfO₂ to HfO₂, which should shift nothing, yet its vacuum step lies 0.26 ± 0.05 V from that of the stack with no layer, for an unknown cause. So the zero of these shifts is unsure by about that much, and those from the blank were mostly more negative than the measured ones.", "threshold_shift_of_all_cells_V": {"mean": -0.484, "standard_error": 0.085, "cells": 127, "mean_from_the_stack_with_no_layer": -0.223}, "r2SCAN": {"vacuum_step_hafnia_less_silica_eV": -1.716, "slab_gap_eV": 4.02, "highest_filled_state_shares": {"Si": 0.01, "O": 0.95, "Hf": 0.01, "P": 0.0, "Pr": 0.02}, "lowest_empty_state_shares": {"Si": 0.0, "O": 0.4, "Hf": 0.6, "P": 0.0, "Pr": 0.0}, "threshold_shift_V": -0.366, "largest_force_left_eV_per_angstrom": 0.802, "dopants": {"P": {"effective_coordination_number": 3.94, "oxygen_bond_angstrom": 1.537, "share_of_its_oxygens_on_Si": 0.0, "share_of_its_oxygens_on_Hf": 0.5}, "Pr": {"effective_coordination_number": 5.6, "oxygen_bond_angstrom": 2.419, "share_of_its_oxygens_on_Si": 0.54, "share_of_its_oxygens_on_Hf": 0.36}}, "Si_O_Si_bridges": 42, "oxygens_on_one_Si": 12, "O_O_bonds": 0}, "structure_from_the_learned_potentials": {"cell_angstrom": [10.5, 10.5, 30.0], "elements": "Si Si Si O O Si O Si O O O O O Si O Si O Si O O O Si O O Si O O O O O Si Si Si O Si Si O Si O O O O Si O Si O O O O O Si Si O O O Si Si O O O Si O O Si O O O O O O O O Hf O O O Hf O O O O O O O O O O O Hf Hf O O O O Hf O Hf Hf Hf Hf Hf O O O O Hf O Hf O Hf Hf O O O O Hf O O Hf O Hf Hf Hf O O Hf Hf O Hf Hf O O O O Hf O O O O O O O O O O O O O P Pr Pr O Pr O Pr O O Pr O O P Pr O O O O", "tags": "1000001001111010101000100000111111001100000110100011111111101111011010001222122122122221111112211121212112121222112111222112211122122121112212211111111111111111111111", "positions_angstrom": [[3.487, 4.833, 11.402], [4.351, 6.326, 9.037], [2.448, 8.462, 8.189], [2.838, 4.144, 6.349], [7.627, 9.33, 5.491], [5.653, 1.527, 7.938], [5.196, 0.707, 9.241], [7.677, 0.293, 6.185], [6.146, 0.677, 6.619], [9.592, 4.552, 16.814], [8.571, 10.497, 11.993], [2.066, 4.694, 10.629], [8.83, 6.01, 12.665], [7.079, 5.138, 6.291], [7.149, 9.798, 16.257], [1.261, 4.443, 6.598], [1.475, 2.286, 9.92], [0.442, 7.311, 6.539], [4.984, 9.112, 10.836], [1.574, 8.473, 6.805], [0.241, 3.421, 5.797], [9.214, 2.897, 6.114], [6.489, 4.333, 12.891], [8.537, 1.519, 5.454], [8.112, 7.9, 6.121], [5.745, 7.101, 8.879], [7.882, 7.853, 7.742], [10.353, 6.924, 7.99], [10.09, 4.053, 10.608], [0.571, 0.17, 11.206], [10.421, 7.879, 9.41], [9.572, 10.478, 10.704], [8.517, 6.954, 11.426], [10.09, 7.209, 10.88], [7.291, 6.694, 8.731], [4.309, 4.074, 7.027], [5.279, 7.581, 13.162], [7.352, 0.556, 12.904], [3.362, 9.729, 8.537], [4.557, 2.524, 7.339], [8.149, 4.062, 5.729], [8.451, 0.153, 7.603], [8.473, 1.536, 8.472], [9.498, 9.229, 9.647], [4.15, 10.205, 9.925], [7.405, 5.312, 7.883], [1.462, 8.33, 9.473], [3.285, 7.091, 8.103], [7.002, 2.208, 8.541], [9.685, 7.836, 5.687], [5.901, 8.602, 12.128], [8.374, 0.192, 15.757], [7.943, 6.227, 10.103], [4.49, 3.526, 11.401], [0.616, 8.123, 13.979], [0.697, 9.073, 15.285], [1.766, 1.304, 11.216], [9.05, 1.304, 9.938], [9.648, 9.659, 15.566], [4.376, 4.826, 8.462], [5.501, 3.061, 12.635], [4.128, 6.136, 10.629], [6.69, 1.908, 12.231], [0.952, 3.835, 9.774], [0.984, 4.418, 8.218], [3.138, 0.46, 10.914], [7.413, 8.121, 11.654], [9.368, 2.627, 7.711], [6.182, 9.962, 13.051], [7.318, 6.586, 5.556], [1.026, 5.926, 5.961], [5.529, 4.662, 6.101], [0.904, 9.824, 20.438], [3.79, 6.458, 22.723], [6.277, 1.212, 24.482], [3.79, 9.957, 22.725], [6.529, 3.003, 20.333], [6.32, 6.458, 22.525], [1.073, 6.454, 22.546], [2.381, 4.764, 20.593], [6.276, 4.709, 24.48], [3.478, 1.204, 24.543], [5.242, 1.245, 20.819], [8.717, 8.206, 24.546], [1.032, 4.704, 24.502], [6.277, 8.214, 24.475], [9.047, 2.951, 22.731], [3.141, 5.261, 12.921], [6.523, 9.916, 20.427], [3.687, 8.528, 19.391], [5.128, 8.123, 20.86], [10.371, 4.7, 20.835], [7.781, 6.101, 18.112], [6.319, 9.965, 22.521], [2.329, 6.455, 24.126], [7.544, 8.218, 19.91], [1.199, 6.507, 20.421], [9.231, 4.678, 18.943], [10.164, 1.203, 23.026], [9.253, 1.43, 18.818], [7.57, 9.956, 24.11], [2.783, 6.616, 19.017], [1.074, 9.956, 22.545], [2.673, 10.364, 19.466], [0.011, 3.031, 18.862], [2.329, 2.953, 24.125], [5.2, 4.715, 20.836], [10.162, 4.702, 23.028], [10.314, 8.162, 20.931], [7.57, 6.456, 24.113], [2.329, 9.955, 24.126], [9.046, 9.954, 22.729], [2.754, 2.66, 19.256], [0.15, 1.248, 20.838], [6.322, 2.954, 22.523], [1.213, 3.092, 20.467], [5.219, 3.01, 18.828], [7.785, 0.918, 20.151], [7.57, 2.952, 24.112], [3.477, 8.205, 24.542], [4.908, 4.707, 23.006], [3.783, 4.566, 19.078], [6.582, 6.476, 20.424], [1.074, 2.949, 22.544], [3.792, 2.956, 22.727], [2.403, 6.685, 16.844], [4.119, 1.221, 18.714], [3.236, 4.859, 17.215], [4.907, 8.209, 23.004], [4.91, 1.207, 23.006], [0.958, 3.029, 15.999], [1.033, 8.206, 24.503], [8.716, 4.702, 24.544], [10.451, 6.389, 18.807], [10.163, 8.205, 23.028], [7.759, 4.898, 20.479], [10.129, 10.033, 18.856], [4.027, 0.936, 16.798], [1.034, 1.207, 24.503], [8.72, 1.202, 24.544], [7.962, 3.05, 18.88], [9.047, 6.455, 22.734], [3.476, 4.707, 24.541], [5.265, 9.923, 18.873], [3.498, 8.403, 17.439], [5.44, 6.114, 18.654], [6.234, 7.308, 16.542], [1.804, 2.008, 12.644], [6.395, 6.042, 17.365], [0.882, 6.158, 13.165], [8.723, 3.692, 12.362], [10.021, 4.177, 14.293], [5.034, 5.652, 14.439], [8.828, 1.206, 16.922], [9.176, 8.187, 17.815], [0.799, 8.091, 16.627], [8.015, 0.972, 14.333], [2.612, 1.866, 14.857], [3.48, 7.079, 15.283], [4.664, 2.685, 13.938], [0.128, 4.27, 15.732], [4.857, 9.277, 15.882], [2.252, 8.264, 20.764], [1.058, 5.531, 15.574], [6.166, 4.825, 16.537], [1.841, 10.191, 15.182]]}, "structure_after_r2SCAN": {"cell_angstrom": [10.5, 10.5, 30.0], "elements": "Si Si Si O O Si O Si O O O O O Si O Si O Si O O O Si O O Si O O O O O Si Si Si O Si Si O Si O O O O Si O Si O O O O O Si Si O O O Si Si O O O Si O O Si O O O O O O O O Hf O O O Hf O O O O O O O O O O O Hf Hf O O O O Hf O Hf Hf Hf Hf Hf O O O O Hf O Hf O Hf Hf O O O O Hf O O Hf O Hf Hf Hf O O Hf Hf O Hf Hf O O O O Hf O O O O O O O O O O O O O P Pr Pr O Pr O Pr O O Pr O O P Pr O O O O", "tags": "1000001001111010101000100000111111001100000110100011111111101111011010001222122122122221111112211121212112121222112111222112211122122121112212211111111111111111111111", "positions_angstrom": [[3.467, 4.795, 11.315], [4.351, 6.326, 9.037], [2.448, 8.462, 8.189], [2.838, 4.144, 6.349], [7.627, 9.33, 5.491], [5.653, 1.527, 7.938], [5.191, 0.723, 9.242], [7.677, 0.293, 6.185], [6.146, 0.677, 6.619], [9.665, 4.568, 16.394], [8.534, 10.447, 11.874], [2.02, 4.715, 10.588], [8.864, 6.039, 12.663], [7.079, 5.138, 6.291], [7.917, 9.601, 15.808], [1.261, 4.443, 6.598], [1.48, 2.278, 9.828], [0.442, 7.311, 6.539], [4.994, 9.099, 10.776], [1.574, 8.473, 6.805], [0.241, 3.421, 5.797], [9.214, 2.897, 6.114], [6.454, 4.454, 12.624], [8.537, 1.519, 5.454], [8.112, 7.9, 6.121], [5.745, 7.101, 8.879], [7.882, 7.853, 7.742], [10.353, 6.924, 7.99], [10.063, 4.042, 10.563], [0.583, 0.173, 11.168], [10.428, 7.878, 9.387], [9.596, 10.471, 10.647], [8.505, 6.952, 11.418], [10.068, 7.197, 10.835], [7.291, 6.694, 8.731], [4.309, 4.074, 7.027], [5.261, 7.706, 13.17], [7.341, 0.638, 12.711], [3.362, 9.729, 8.537], [4.557, 2.524, 7.339], [8.149, 4.062, 5.729], [8.451, 0.153, 7.603], [8.473, 1.536, 8.472], [9.516, 9.23, 9.59], [4.152, 10.205, 9.906], [7.405, 5.312, 7.883], [1.468, 8.316, 9.474], [3.285, 7.091, 8.103], [7.002, 2.208, 8.541], [9.685, 7.836, 5.687], [5.906, 8.634, 12.068], [8.815, 0.334, 15.304], [7.922, 6.214, 10.108], [4.446, 3.484, 11.208], [0.836, 8.308, 13.413], [1.083, 9.253, 14.671], [1.769, 1.31, 11.133], [9.092, 1.318, 9.915], [10.303, 10.318, 14.862], [4.376, 4.826, 8.462], [5.523, 3.144, 12.417], [4.112, 6.136, 10.621], [6.69, 1.977, 12.006], [0.921, 3.818, 9.745], [0.984, 4.418, 8.218], [3.144, 0.458, 10.893], [7.406, 8.123, 11.632], [9.368, 2.627, 7.711], [6.158, 10.062, 12.93], [7.318, 6.586, 5.556], [1.026, 5.926, 5.961], [5.529, 4.662, 6.101], [1.123, 10.015, 19.953], [4.013, 6.652, 22.239], [6.5, 1.405, 23.998], [4.013, 10.151, 22.241], [6.731, 3.194, 19.854], [6.542, 6.652, 22.041], [1.295, 6.648, 22.062], [2.621, 4.928, 20.139], [6.499, 4.903, 23.996], [3.701, 1.398, 24.059], [5.453, 1.438, 20.344], [8.94, 8.399, 24.062], [1.255, 4.898, 24.018], [6.5, 8.408, 23.991], [9.27, 3.145, 22.247], [3.14, 5.162, 12.844], [6.736, 10.118, 19.95], [3.907, 8.755, 18.908], [5.354, 8.334, 20.389], [10.607, 4.912, 20.362], [8.063, 6.426, 17.48], [6.542, 10.158, 22.037], [2.552, 6.649, 23.642], [7.777, 8.431, 19.44], [1.462, 6.677, 19.948], [9.469, 4.902, 18.462], [10.387, 1.396, 22.542], [9.483, 1.634, 18.394], [7.793, 10.15, 23.626], [3.111, 6.754, 18.613], [1.297, 10.15, 22.061], [2.892, 10.583, 19.012], [0.236, 3.244, 18.41], [2.552, 3.147, 23.642], [5.419, 4.876, 20.364], [10.384, 4.896, 22.544], [10.545, 8.331, 20.434], [7.793, 6.649, 23.629], [2.552, 10.149, 23.642], [9.269, 10.147, 22.245], [2.982, 2.868, 18.747], [0.359, 1.444, 20.362], [6.544, 3.148, 22.039], [1.448, 3.282, 19.979], [5.461, 3.176, 18.333], [7.996, 1.116, 19.7], [7.792, 3.146, 23.628], [3.7, 8.399, 24.058], [5.131, 4.901, 22.522], [4.033, 4.74, 18.622], [6.806, 6.72, 19.965], [1.297, 3.143, 22.06], [4.015, 3.15, 22.243], [2.44, 6.84, 16.527], [4.342, 1.402, 18.215], [3.591, 5.096, 16.681], [5.13, 8.403, 22.52], [5.132, 1.401, 22.522], [1.19, 3.145, 15.774], [1.256, 8.4, 24.019], [8.939, 4.896, 24.06], [10.87, 6.491, 18.218], [10.386, 8.399, 22.544], [8.007, 5.192, 19.955], [10.38, 10.251, 18.377], [4.214, 1.03, 16.335], [1.256, 1.4, 24.019], [8.942, 1.395, 24.06], [8.205, 3.266, 18.473], [9.27, 6.648, 22.25], [3.699, 4.9, 24.057], [5.485, 10.107, 18.4], [3.529, 8.599, 17.003], [5.778, 6.215, 18.209], [6.155, 7.307, 15.981], [1.794, 2.116, 12.504], [6.649, 6.179, 16.862], [0.951, 6.182, 12.881], [8.695, 3.724, 12.321], [10.276, 4.143, 13.961], [4.972, 5.567, 14.377], [9.008, 1.364, 16.53], [9.411, 8.46, 17.269], [0.954, 8.334, 16.052], [8.062, 1.172, 14.066], [2.773, 1.922, 14.605], [3.402, 7.208, 14.895], [4.764, 2.847, 13.794], [0.302, 4.319, 15.415], [4.724, 9.186, 15.171], [2.472, 8.461, 20.265], [1.128, 5.646, 15.291], [6.554, 4.875, 16.138], [2.458, 10.085, 14.594]]}, "notes_on_the_results": {"known_limit": "Where our DFT code holds a lanthanide's 4f shell in the core, it uses pslibrary's PAW files with an added f projector. That projector was set by agreement with VASP, so a repeat in VASP isn't wholly independent. "}, "run_times": ["melt and quench of 2 cells with the learned potential PET-MAD, 64 runs (166 atoms): 2,110 to 5,185 s each on 4 vCPUs (AMD EPYC, Intel Xeon).", "r²SCAN relaxation in our DFT code, 127 runs (166 atoms): 153 to 1,042 s each on 16 vCPUs (AMD EPYC, Intel Xeon).", "HSE06 single point in our DFT code, 4 runs (166 atoms): 473 to 722 s each on 16 vCPUs (AMD EPYC)."]}